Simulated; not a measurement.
{"series": "Knocking atoms off a rearranged form of bare β-Si₃N₄(0001), along the normal", "what_changes": "the kicked atoms", "about": "These values are gathered from the members' own records, and the series may have further members that aren't given here. A pair of members is compared in the methods that have both. The methods disagree on it if two put it in opposite orders, each by more than any stated margin, and it's otherwise too close to tell if one is within that margin. Signs are counted likewise. A percentage is null where the mean size is within the margin. Agreement between methods doesn't show that they're right.", "quantities": [{"quantity": "the least kick that takes it off, in eV", "methods_and_checks": ["Molecular dynamics in r²SCAN in VASP, on few k-points, with each threshold found to within 3%. Where surfaces are compared, each has one site, chosen for its few bonds to the host, and beside a foreign atom if any is. It needn't be the easiest site. A group's atoms all get the same velocity, and the threshold for a recoil of just one of them could be quite different. A sample was searched again in other functionals. Three thresholds in r²SCAN were checked against electron-beam damage. A threshold's largest part is the energy to free an atom, which was checked by 24 elements' cohesive energies, without zero-point or spin–orbit terms. In r²SCAN those are a mean of 0.36 eV (6%) off, and the differences between elements 0.51 eV (25%), of which 94% have the right sign. The three thresholds meet the marks that were set beforehand, and those differences miss theirs, of 20%. Neither check has a surface of this sort, so it's unchecked."], "members": [{"member": "N from atom 109, with 2 bonds to Si", "r²SCAN": 8.59}, {"member": "N from atom 111, with 3 bonds to Si", "r²SCAN": 11.5}, {"member": "Si from atom 103, with 4 bonds to N", "note": "After a weaker kick it comes back while moving fast sideways, and might then bounce off.", "r²SCAN": 19.3}, {"member": "Si from atom 106, with 3 bonds to N", "note": "SiN leaves. After a weaker kick it comes back while moving fast sideways, and might then bounce off. Its own record lists doubts.", "r²SCAN": 17.4}]}, {"quantity": "the frozen removal energy, in eV", "methods_and_checks": ["In VASP, on few k-points. The energy to take the kicked atoms far away with every atom frozen, theirs and the slab's, as single points on the r²SCAN structure. The slab and the free atoms are each neutral, and each the lowest that a few starting spins led to. The other methods start from r²SCAN's electronic states, and only rVV10 has long-range dispersion. Nothing relaxes, so it's more than a desorption energy. It can't be measured."], "members": [{"member": "N from atom 109, with 2 bonds to Si", "r²SCAN": 7.46, "r²SCAN+rVV10": 7.54, "PBEsol": 8.0, "RPBE": 7.21, "HSE06": 7.47}, {"member": "N from atom 111, with 3 bonds to Si", "r²SCAN": 9.33, "r²SCAN+rVV10": 9.41, "PBEsol": 9.78, "RPBE": 8.93, "HSE06": 9.46}, {"member": "Si from atom 103, with 4 bonds to N", "r²SCAN": 14.46, "r²SCAN+rVV10": 14.62, "PBEsol": 15.07, "RPBE": 13.43, "HSE06": 14.87}, {"member": "Si from atom 106, with 3 bonds to N", "note": "Its own record lists doubts.", "r²SCAN": 13.12, "r²SCAN+rVV10": 13.3, "PBEsol": 13.82, "RPBE": 12.21, "HSE06": 13.29}], "agreement": {"margin": 0.1, "all methods": {"on_each_member's_sign": {"agree": 4, "disagree": 0}, "on_each_pair's_order": {"agree": 6, "disagree": 0}}, "r²SCAN+rVV10 against r²SCAN": {"on_each_member's_sign": {"agree": 4, "disagree": 0}, "on_each_pair's_order": {"agree": 6, "disagree": 0}, "mean_difference": 0.125, "mean_absolute_difference_as_percent_of_the_mean_size": 1.1, "mean_absolute_difference_in_changes_between_members_as_percent_of_their_mean_size": 1.5}, "PBEsol against r²SCAN": {"on_each_member's_sign": {"agree": 4, "disagree": 0}, "on_each_pair's_order": {"agree": 6, "disagree": 0}, "mean_difference": 0.575, "mean_absolute_difference_as_percent_of_the_mean_size": 5.2, "mean_absolute_difference_in_changes_between_members_as_percent_of_their_mean_size": 3.3}, "RPBE against r²SCAN": {"on_each_member's_sign": {"agree": 4, "disagree": 0}, "on_each_pair's_order": {"agree": 6, "disagree": 0}, "mean_difference": -0.647, "mean_absolute_difference_as_percent_of_the_mean_size": 5.8, "mean_absolute_difference_in_changes_between_members_as_percent_of_their_mean_size": 11.5}, "HSE06 against r²SCAN": {"on_each_member's_sign": {"agree": 4, "disagree": 0}, "on_each_pair's_order": {"agree": 6, "disagree": 0}, "mean_difference": 0.18, "mean_absolute_difference_as_percent_of_the_mean_size": 1.6, "mean_absolute_difference_in_changes_between_members_as_percent_of_their_mean_size": 5.0}}}]}